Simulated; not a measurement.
{"subject": "Diffusion of one Mo adatom on Cu(111) with a quarter monolayer of I", "series": ["Adatoms on Cu(111) with a quarter monolayer of I, in which the adatom changes", "Mo adatoms on Cu(111), with a quarter monolayer of an adsorbate, in which the adsorbate changes"], "substrate": "The cell has Cu₆₄I₄ and one adatom, in 10.07 × 10.07 Å at 60°, and is 23.6 Å high. It was cut from the fcc crystal (a = 3.561 Å in r²SCAN+rVV10), with close-packed rows along x, and its lowest 32 atoms are held. The added element's arrangement is a chosen model, p(2×2) and begun in the fcc hollows, and wasn't compared with others, such as mixed, clustered or misfitted ones. The clean slab was relaxed in each semilocal method, also from one random shake, which found nothing lower by over 0.02 eV. No other reconstruction was tried, whatever the real face does.", "method": {"r²SCAN+rVV10": "Plane-wave PAW in our DFT code, with a cutoff of 450 eV (the middle of a smooth one), 3 × 3 k-points centred on Γ, Gaussian smearing of 0.15 eV extrapolated to zero, and a dipole correction. Spin is collinear, with a free moment. Each site and saddle is converged to 0.03 eV/Å on DFT's own forces, and each saddle's DFT curvature along its path is negative or nearly zero, unless a doubt says otherwise. Forces had an SCF tolerance of 1e-6 eV an atom, which is looser than the default. Each energy had the default, and the program's search for lower electronic states.", "PBEsol": "Converged in the same way at its own lattice constant (+0.1%), with a cutoff of 420 eV. r²SCAN+rVV10's points didn't give its barriers, so it had a search of its own, from those paths.", "RPBE": "Converged in the same way at its own lattice constant (+3.2%), with a cutoff of 420 eV. r²SCAN+rVV10's points didn't give its barriers, so it had a search of its own, from those paths.", "search": "The learned potential PET-MAD-S v1.6.0 and then PET-OMat-S v1.0.0, corrected to this case's 83 r²SCAN+rVV10 points, proposed the structures. From 9 unlike places it found 11 sites and traced 22 paths between sites. Exchange with the surface's atoms isn't covered. Every energy here is DFT's, but which sites a saddle joins, and the stability of each point in other directions, rest on that corrected potential.", "left_out": "The energies have no zero-point or thermal part, and no spin–orbit coupling. The cell is neutral, and the surface has no defects but those named."}, "known_errors": ["No measurement on a strained, capped, alloyed or partly covered metal was compared. Against 87 measured barriers on flat faces, mostly of metals, r²SCAN+rVV10's median error is 26% (0.08 eV), more often too high than too low, which misses our mark of 20%. Between cases that share an adatom or a substrate and differ by over 0.1 eV, it has the right order in 169 of 186 pairs, with a mean error of 47% of the mean difference. The measurements have errors too, and those of different laboratories sometimes differ severalfold. On the 67 that all three have, the median errors are 25% in r²SCAN+rVV10, 26% in PBEsol and 19% in RPBE.", "Against 26 measured adsorption energies of metal atoms, nearly all on metals, r²SCAN+rVV10's median error is 26% (0.53 eV; always guessing the measured median gives 15%), and it binds too strongly in 21. That misses our mark of 10%.", "A harder search from other starts, begun on another potential, was made for 24 random cases of this sort. It changed none of 31 barriers by over 0.03 eV, and 2 more had a value in only one of the searches. Rearranged structures are only met by chance, and it met one over 0.1 eV below the usual search's lowest in 1 of those cases. In one its lowest site was 1.6 eV (20%) higher.", "In 15 random cases on flat metals, two more layers with a finer k-mesh and more vacuum changed barriers by a mean of 0.01 eV (2% of their mean size) and at most 0.03 eV, and adsorption energies by a mean of 0.04 eV (1% or less of their mean size) and at most 0.14 eV. In 1 case the larger cell gave no barrier. In one more the two cells' lowest sites were unlike structures, 2.8 eV apart.", "In 11 random cases on flat metals, a wider cell changed barriers by a mean of 0.01 eV (3% of their mean size) and at most 0.07 eV, and adsorption energies by a mean of 0.04 eV (1% of their mean size) and at most 0.11 eV. In one more the two cells' lowest sites were unlike structures, 1.1 eV apart."], "meanings": "An adsorption energy is from the clean slab and the free atom, and is negative where the atom binds. A barrier for hopping is the highest saddle on the lowest route that was found from the adatom's lowest site to a copy of it, less that site's energy. A structure counts as rearranged, and not as a site, if an atom of the slab has left its place, or if the adatom lies over 2 Å below where it would touch the slab from above (by covalent radii). The capping I isn't counted in that height, so a site may lie between the caps or under them. At a site the I may have moved to the next hollow, but not off the slab.", "doubts": ["Some of these results are doubtful; see the notes after them."], "energies_eV": {"barrier for hopping, in the easiest direction": {"r²SCAN+rVV10": 0.114, "PBEsol": 0.271, "RPBE": 0.332}, "adsorption energy": {"r²SCAN+rVV10": -3.449, "PBEsol": -4.186, "RPBE": -3.323}, "adsorption energy in the rearranged structure": {"r²SCAN+rVV10": -3.779}}, "agreement_between_methods": ["The barrier for hopping spans 0.218 eV among these 3 methods, or 91% of their mean size.", "The adsorption energy spans 0.863 eV among these 3 methods, or 24% of their mean size.", "They agree on the sign of each energy that more than one of them gives."], "second_code": "r²SCAN+rVV10 single points in VASP, on our DFT code's structures in that functional, at 600 eV and with its own PAW datasets, put the barrier for hopping in the easiest direction at 0.112 eV. That is -0.002 eV (-2%) from our DFT code's, and VASP's largest force on a free atom is 0.05 eV/Å.", "routes_in_r²SCAN+rVV10": {"barrier for hopping, in the easiest direction": "Routes of this height span the whole plane. On the corrected potential one of them has 14 moves, of 0.4, 0.2, 0.5, 0.4, 1.1, 0.6, 1.1, 0.4, 0.5, 0.2, 0.4, 0.2, 0.9 and 0.2 Å, and advances by (2.5, 4.4) Å. A move of under 0.3 Å is the surface's own rearrangement, such as a dimer's flip. At its highest saddle it is mostly the surface's atoms that move."}, "sites_and_saddles_in_r²SCAN+rVV10": {"lowest site": {"nearest_neighbours_A": "1 Cu at 2.46, 1 Cu at 2.71, 1 I at 2.79, 1 I at 2.80, 1 Cu at 2.86, 1 I at 2.88", "height_over_the_clean_slab's_outermost_atom_A": -0.16, "most_displaced_atom_of_the_slab": "I, by 0.95 Å, with its neighbours 1 Cu at 2.76, 1 Cu at 2.80, 1 Mo at 2.88 Å", "adatom's_Bader_charge_e": 0.8, "adatom's_Hirshfeld_moment_muB": 3.03, "cell's_moment_muB": 3.94, "change_in_the_work_function_eV": -0.27, "atoms_around_the_adatom_A": "Mo 0.00 0.00 0.00; Cu 0.85 -0.23 -2.29; Cu -1.69 -0.19 -2.11; I -1.60 -2.24 0.45; I 0.87 2.63 0.39; Cu -0.44 1.95 -2.05; I 2.55 -1.25 0.45; Cu -0.43 -2.37 -2.04; Cu 2.07 1.96 -2.05; Cu 2.11 -2.40 -2.02; Cu 3.36 -0.23 -2.02; Cu -2.92 1.94 -2.03"}, "saddle of the hop": {"energy_over_the_lowest_site_eV": 0.114, "nearest_neighbours_A": "1 Cu at 2.56, 1 Cu at 2.57, 2 I at 2.78, 1 Cu at 2.94, 1 Cu at 3.05", "height_over_the_clean_slab's_outermost_atom_A": -0.13, "most_displaced_atom_of_the_slab": "I, by 1.39 Å, with its neighbours 1 Cu at 2.66, 1 Cu at 2.69, 1 Cu at 2.73 Å", "adatom's_Bader_charge_e": 0.72, "adatom's_Hirshfeld_moment_muB": 3.42, "cell's_moment_muB": 4.23, "change_in_the_work_function_eV": -0.25, "adatom's_rough_share_of_the_motion_along_the_path": 0.01, "atoms_around_the_adatom_A": "Mo 0.00 0.00 0.00; Cu -0.52 1.14 -2.23; Cu 0.71 -1.08 -2.22; I -2.73 -0.27 0.42; I 2.73 0.26 0.45; Cu -1.78 -1.06 -2.08; Cu 1.97 1.11 -2.05; Cu -3.04 1.11 -2.07; Cu -0.57 -3.24 -2.09; Cu 0.74 3.29 -2.08; Cu 3.24 -1.05 -2.08; I 0.65 -3.97 0.17"}, "other site 1": {"energy_over_the_lowest_site_eV": 0.008, "nearest_neighbours_A": "1 Cu at 2.46, 1 Cu at 2.71, 1 I at 2.79, 1 I at 2.81, 1 I at 2.89, 1 Cu at 2.92", "height_over_the_clean_slab's_outermost_atom_A": -0.15, "most_displaced_atom_of_the_slab": "I, by 1.99 Å, with its neighbours 1 Cu at 2.74, 1 Cu at 2.82, 1 Mo at 2.89 Å", "adatom's_Bader_charge_e": 0.8, "adatom's_Hirshfeld_moment_muB": 3.09, "cell's_moment_muB": 4.02, "change_in_the_work_function_eV": -0.25, "atoms_around_the_adatom_A": "Mo 0.00 0.00 0.00; Cu -0.31 -0.81 -2.30; Cu 0.93 1.40 -2.13; I 2.74 0.30 0.42; I -2.72 0.58 0.38; I -0.23 -2.85 0.43; Cu -1.54 1.39 -2.05; Cu 2.19 -0.79 -2.06; Cu -2.82 -0.80 -2.08; Cu 0.95 -2.98 -2.04; Cu -1.56 -2.98 -2.05; Cu -0.30 3.55 -2.05"}, "other site 2": {"energy_over_the_lowest_site_eV": 0.008, "nearest_neighbours_A": "1 Cu at 2.46, 1 Cu at 2.72, 1 I at 2.79, 1 I at 2.81, 1 I at 2.88, 1 Cu at 2.91", "height_over_the_clean_slab's_outermost_atom_A": -0.15, "most_displaced_atom_of_the_slab": "I, by 1.89 Å, with its neighbours 1 Cu at 2.76, 1 Mo at 2.79, 1 Cu at 2.80 Å", "adatom's_Bader_charge_e": 0.8, "adatom's_Hirshfeld_moment_muB": 3.09, "cell's_moment_muB": 4.01, "change_in_the_work_function_eV": -0.26, "atoms_around_the_adatom_A": "Mo 0.00 0.00 0.00; Cu 0.84 0.15 -2.30; Cu -1.70 0.12 -2.13; I -1.64 2.22 0.42; I 0.85 -2.65 0.38; I 2.56 1.25 0.43; Cu -0.45 -2.01 -2.05; Cu -0.43 2.31 -2.06; Cu 2.08 -2.03 -2.08; Cu 2.09 2.33 -2.05; Cu 3.35 0.16 -2.05; Cu -2.94 -2.01 -2.05"}, "rearranged structure": {"energy_over_the_lowest_site_eV": -0.329, "nearest_neighbours_A": "1 Cu at 2.57, 1 Cu at 2.73, 1 I at 2.82, 2 I at 2.83, 1 I at 2.85, 1 Cu at 2.97", "height_over_the_clean_slab's_outermost_atom_A": -0.02, "most_displaced_atom_of_the_slab": "I, by 2.05 Å, with its neighbours 1 Cu at 2.74, 1 Cu at 2.82, 1 Mo at 2.83 Å", "adatom's_Bader_charge_e": 0.89, "adatom's_Hirshfeld_moment_muB": 2.73, "cell's_moment_muB": 3.54, "change_in_the_work_function_eV": -0.35, "atoms_around_the_adatom_A": "Mo 0.00 0.00 0.00; Cu 0.67 -0.79 -2.36; Cu -0.58 1.40 -2.28; I -2.75 -0.52 0.32; I 0.58 -2.75 0.28; I 2.77 0.54 0.27; I -0.54 2.79 0.19; Cu -1.84 -0.78 -2.20; Cu 1.93 1.39 -2.20; Cu -0.60 -2.99 -2.19; Cu 3.21 -0.79 -2.20; Cu -3.13 1.40 -2.24; Cu 1.93 -2.98 -2.19"}}, "in_the_other_searches": {"PBEsol": {"lowest site": {"nearest_neighbours_A": "1 Cu at 2.39, 1 Cu at 2.64, 2 I at 2.72, 1 I at 2.76, 1 Cu at 2.80", "size_of_the_adatom's_moment_muB": 2.14}, "saddle of the easiest hop": {"nearest_neighbours_A": "1 Cu at 2.44, 1 Cu at 2.47, 1 I at 2.70, 1 I at 2.71, 1 Cu at 2.80", "size_of_the_adatom's_moment_muB": 2.55}}, "RPBE": {"lowest site": {"nearest_neighbours_A": "1 Cu at 2.69, 1 Cu at 2.74, 1 I at 2.80, 1 I at 2.83, 1 I at 2.84, 1 Cu at 2.85, 1 I at 2.87", "size_of_the_adatom's_moment_muB": 2.54}, "saddle of the easiest hop": {"nearest_neighbours_A": "1 Cu at 2.52, 1 Cu at 2.73, 1 I at 2.75, 1 I at 2.77, 1 I at 2.79, 1 Cu at 2.91", "size_of_the_adatom's_moment_muB": 2.57}}}, "clean_surface": {"work_function_eV": {"r²SCAN+rVV10": 4.79, "PBEsol": 4.62, "RPBE": 4.7}}, "free_atom": {"moment_muB": {"r²SCAN+rVV10": 6.0, "PBEsol": 6.0, "RPBE": 6.0}}, "notes_on_the_results": {"doubts": ["In r²SCAN+rVV10 another search's lowest site relaxed into a rearranged structure, 0.33 eV under its own. So its barriers are those of a metastable adatom.", "In PBEsol another search's lowest site relaxed into a rearranged structure, 0.44 eV under its own. So its barriers are those of a metastable adatom.", "The search met a structure in which the atom has gone beneath the surface, or displaced or reacted with its atoms, and which is 0.33 eV lower in r²SCAN+rVV10 and 0.44 eV lower in PBEsol. So any barriers are those of a metastable adatom, and the barrier to that structure, which wasn't calculated, may be lower.", "In PBEsol a path between sites that is lower than the hop leads down into a rearranged structure, on the corrected potential. It wasn't counted as a hop, so the atom may well sink or react before it hops, and no rates are given."]}, "run_times": ["r²SCAN+rVV10 relaxation of a bulk metal in our DFT code (1 atoms): 8 s on 8 vCPUs (AMD EPYC).", "r²SCAN+rVV10 relaxation of a clean slab in our DFT code (68 atoms): 356 s on 16 vCPUs (AMD EPYC).", "search for sites and paths on the learned potential PET-MAD-S v1.6.0 (69 atoms): 1,048 s on 8 vCPUs (AMD EPYC).", "r²SCAN+rVV10 single points that steer the search in our DFT code, 32 runs (69 atoms): 49 to 631 s each on 16 vCPUs (AMD EPYC, AMD EPYC 9755, AMD EPYC 9R45, Intel Xeon, Intel Xeon Platinum 8488C).", "search for sites and paths on the learned potential PET-OMat-S v1.0.0, corrected to the DFT points so far, 21 runs (69 atoms): 314 to 1,772 s each on 16 vCPUs (AMD EPYC, Intel Xeon).", "r²SCAN+rVV10 points that settle a minimum, and its search for lower states, in our DFT code, 4 runs (69 atoms): 314 to 500 s each on 16 vCPUs (AMD EPYC, Intel Xeon).", "r²SCAN+rVV10 points that settle a saddle, and its search for lower states, in our DFT code, 5 runs (69 atoms): 400 to 1,497 s each on 16 vCPUs (AMD EPYC, Intel Xeon).", "search for sites and paths on the learned potential PET-OMat-S v1.0.0, corrected to the DFT points so far (69 atoms): 420 s on 8 vCPUs (AMD EPYC).", "r²SCAN+rVV10 single point of a clean slab, with the search for lower states, in our DFT code (68 atoms): 346 s on 16 vCPUs (AMD EPYC).", "r²SCAN+rVV10 states of a free atom in our DFT code (1 atoms): 25 s on 8 vCPUs (AMD EPYC).", "PBEsol relaxation of a bulk metal in our DFT code (1 atoms): 7 s on 8 vCPUs (AMD EPYC).", "PBEsol relaxation of a clean slab in our DFT code, 2 runs (68 atoms): 26 to 322 s each on 16 vCPUs (AMD EPYC).", "PBEsol single point of a clean slab, with the search for lower states, in our DFT code (68 atoms): 230 s on 16 vCPUs (AMD EPYC).", "PBEsol states of a free atom in our DFT code (1 atoms): 10 s on 8 vCPUs (AMD EPYC).", "PBEsol points that settle a minimum, and its search for lower states, in our DFT code, 6 runs (69 atoms): 223 to 733 s each on 16 vCPUs (AMD EPYC, AMD EPYC 9755, Intel Xeon, Intel Xeon 6975P-C).", "PBEsol points that settle a saddle, and its search for lower states, in our DFT code, 12 runs (69 atoms): 223 to 737 s each on 16 vCPUs (AMD EPYC, AMD EPYC 9755, Intel Xeon, Intel Xeon 6975P-C, Intel Xeon Platinum 8488C).", "PBEsol single points that steer the search in our DFT code, 23 runs (69 atoms): 91 to 384 s each on 16 vCPUs (AMD EPYC, AMD EPYC 9755, Intel Xeon).", "RPBE relaxation of a bulk metal in our DFT code (1 atoms): 6 s on 8 vCPUs (AMD EPYC).", "RPBE relaxation of a clean slab in our DFT code, 2 runs (68 atoms): 28 to 236 s each on 16 vCPUs (AMD EPYC).", "RPBE single point of a clean slab, with the search for lower states, in our DFT code (68 atoms): 294 s on 16 vCPUs (AMD EPYC).", "RPBE states of a free atom in our DFT code (1 atoms): 9 s on 8 vCPUs (AMD EPYC).", "RPBE points that settle a minimum, and its search for lower states, in our DFT code, 10 runs (69 atoms): 252 to 1,444 s each on 16 vCPUs (AMD EPYC, AMD EPYC 9755, Intel Xeon, Intel Xeon 6975P-C).", "RPBE points that settle a saddle, and its search for lower states, in our DFT code, 15 runs (69 atoms): 233 to 1,016 s each on 16 vCPUs (AMD EPYC, AMD EPYC 9755, Intel Xeon, Intel Xeon 6975P-C).", "RPBE single points that steer the search in our DFT code, 31 runs (69 atoms): 57 to 338 s each on 16 vCPUs (AMD EPYC, AMD EPYC 9755, Intel Xeon, Intel Xeon Platinum 8488C).", "r²SCAN+rVV10 points that settle a minimum, and its search for lower states, in our DFT code (69 atoms): 44 s on one H100.", "PBEsol points that settle a minimum, and its search for lower states, in our DFT code (69 atoms): 42 s on one H100."]}